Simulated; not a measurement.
{"formula": "RbLiBr2", "space_group": "Cmcm", "property": "band gap", "method": {"name": "HSE06, without phonons or spin–orbit coupling, but for the values that name the coupling", "program": "dft", "known_error": "In our tests on ten ionic halides to which it gave 4 to 6 eV, HSE06 was 1.1 to 2.6 eV narrower than the measured band gap."}, "values": {"band_gap_eV": 5.57, "gap_type": "direct", "valence_top_at": "Γ", "conduction_bottom_at": "Γ", "least_direct_gap_eV": 5.57, "band_gap_with_spin_orbit_eV": 5.48}, "structure": {"cell": {"a": 4.334, "b": 15.041, "c": 7.524}, "sites": [["Rb", "4c", 0, 0.3733, 0.25], ["Li", "4c", 0, 0.1083, 0.25], ["Br", "4a", 0, 0, 0], ["Br", "4c", 0, 0.6962, 0.25]], "relaxed_in": "r²SCAN+rVV10", "starting_structure": "a measured one from the Crystallography Open Database"}, "ground_state": {"method": "r²SCAN+rVV10", "program": "dft", "energy_above_hull_meV_per_atom": 1, "band_gap_eV": 4.97, "magnetic_order": "none"}, "notes_on_the_results": {"notes": ["The gap with spin–orbit coupling is HSE06's, less the 0.09 eV that the coupling takes from the gap in r²SCAN on this structure."]}, "run_times": {"this_property": ["HSE06 single point with band energies (8 atoms, 36 k-points, bands at 3 k-points): 10 s on 16 vCPUs (AMD EPYC).", "r²SCAN single point, 2 runs (8 atoms): 7 s (48 k-points) and 9 s (160 k-points) on 4 vCPUs (AMD EPYC).", "r²SCAN single point with band energies, 2 runs (8 atoms, 48 k-points): 7 s (bands at 4 k-points) and 12 s (bands at 71 k-points) on 4 vCPUs (AMD EPYC).", "r²SCAN+SOC single point with band energies (8 atoms, 48 k-points, with a search for the band edges over many further k-points): 7 s on 16 vCPUs (AMD EPYC).", "Together these used 6.9 vCPU-minutes.", "Of these, the runs added for a study of the band edges with spin–orbit coupling (methods run: r²SCAN, r²SCAN+SOC) used 4.2 vCPU-minutes.", "A calculation may also rest on runs that weren't added for it."]}}